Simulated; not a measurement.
{"property": "XPS core-level shifts at a defect", "host": "Hf₀.₅Zr₀.₅O₂ in hafnia's polar orthorhombic form, with Hf and Zr in alternate (001) planes", "formula": "HfZrO4", "space_group": "Pc", "defect": "N on a site of O next to Y on a site of Zr", "symbol": "N_O–Y_Zr(0)", "charge": 0, "series": ["Core-level shifts of N in Hf₀.₅Zr₀.₅O₂ in hafnia's polar orthorhombic form, with Hf and Zr in alternate (001) planes", "Core-level shifts of Y in Hf₀.₅Zr₀.₅O₂ in hafnia's polar orthorhombic form, with Hf and Zr in alternate (001) planes", "Core-level shifts of the host's atoms around a guest on a site of O next to Y on a site of Zr in Hf₀.₅Zr₀.₅O₂ in hafnia's polar orthorhombic form, with Hf and Zr in alternate (001) planes"], "method": "Every value is calculated by DFT, and not measured, in the plane-wave PAW program VASP 6.6.1. The cell has 144 sites, on a lattice from r²SCAN in our DFT code, with one mean-value k-point, a cutoff of 410 eV and the PAW files Hf_sv_GW, N, O, Y_sv and Zr_sv. The start is the lowest state of this charge in an earlier search of many sites, shapes and spins, in r²SCAN and HSE06. Its relaxation is in the meta-GGA r²SCAN, as a closed shell. That state's bonds, charges and core levels are used to choose at most three atoms, within 5.5 Å of the defect. On that structure, r²SCAN, the screened hybrid HSE06 and the GGA PBEsol give each one's binding energy as the difference of two total energies (ΔSCF), without and with a whole core hole. Its electron leaves the cell, the valence electrons relax, and the atoms and the other core electrons are held. The hole has no spin, and there is no spin–orbit coupling. Such an energy holds a constant of the PAW file, so only its shift is given, from a reference in the same supercell. Our own code aligns each cell with the perfect one by its far atoms' core levels, and takes out the potential of a charged defect's images, as Kumagai and Oba's point charges (Phys. Rev. B 89, 195205) in the crystal's calculated static permittivity. Bader charges are from critic2, with the smooth valence density summed in the whole density's basins, so they can differ from all-electron ones. The warm-ups start from neutral atoms' density, which in a charged cell draws a harmless warning from VASP's mixer (BRMIX).", "definitions": "A positive shift is to a higher binding energy. It's that between two peaks of one sample, with one Fermi level, in the limit of few defects. A defect that moves the Fermi level also moves all the peaks together, which isn't counted. A charged defect's own potential is counted, with no screening by free carriers or by a nearby defect of the other sign. The initial-state part is from the Kohn–Sham core level in the ground state, and the screening part is the rest, which is negative where the electrons screen the hole better than at the reference. The final state is the one that an SCF with a closed shell reached, and there are no satellites, widths or intensities. Few atoms lie beside a dilute defect, so a shift doesn't show that its peak could be seen. A small v is a vacancy.", "lab_check": "This method missed its lab check, whose mark was a mean miss of 25%. On 36 shifts of a host's atom with one or two known bonds changed, r²SCAN's mean miss was 0.63 eV, or 56% of the measured shifts' mean size (59% in HSE06 and 52% in PBEsol). Of the 34 that were measured at 0.3 eV or more, it gave 33 the right sign and 1 almost no shift, but it gave the smaller shift of Si–H in silicon the wrong sign. All are lines of O, C, Si, Ge or As, so no metal's line was checked, and none was measured at a lone defect in a bulk crystal. They are of the same bond at a surface, at an interface or in a film, where its strain, screening and charge differ. Our shift was too large in 13 of the 14 where our defect was charged (mostly O–H), and too small in 15 of the 22 where it was neutral. On 6 shifts between two forms of a guest, mostly in heavily doped or implanted samples, r²SCAN's mean miss was 2.55 eV (89%), with every sign right. Most of that miss is from two shifts in SiO₂ between forms of opposite charge, which it made about 2.5 times too large.", "known_error": "In our tests in r²SCAN, a cell about twice as large moved 35 shifts at 16 charged defects by a mean 0.02 eV (1.5% of their mean size) and at most 0.08, and 12 shifts at 6 neutral ones by a mean 0.04 eV (6%) and at most 0.15, at a deep defect in silicon. A cutoff of 600 eV with harder PAW files for the light elements moved 20 shifts by a mean 0.01 eV (0.7%). Like atoms' core levels in the perfect cells differ by up to 0.04 eV, and mostly by under 0.01, so a shift of under 0.1 eV means little. Searching 61 defects again, with three times the random moves, found a lower state at 7 of their 183 stable charges (4%).", "notes": ["In our tests on a few gas molecules, this PAW file for Hf, with its frozen core, made Hf 4f shifts from the HfO₂ molecule's line about 0.3 eV (19%) larger than all-electron ΔSCF's in PySCF."], "lines": [{"line": "N 1s", "atom": "N1", "which": "the defect's own N", "neighbours_in_r²SCAN": "1 O at 1.55 Å, 2 Hf at 2.13 to 2.14 Å, 1 Y at 2.41 Å and 1 Zr at 2.83 Å", "Bader_charge_in_r²SCAN_e": -1.0, "against": "the line of N_O(-1) in the same crystal", "shift_eV": {"r²SCAN": 2.38, "HSE06": 2.42, "PBEsol": 2.24}, "agreement_between_methods": "The three methods agree on the sign. They span 0.18 eV, or 8% of their mean size.", "parts_in_r²SCAN_eV": {"initial_state": 2.05, "screening": 0.33}, "alignment_and_images_included_in_r²SCAN_eV": 0.07, "reference_sites_in_r²SCAN": [{"neighbours": "2 Hf at 2.09 to 2.18 Å, 2 Zr at 2.10 to 2.17 Å and 4 O at 2.57 to 2.69 Å", "Bader_charge_e": -1.66}]}, {"line": "Y 3d", "atom": "Y2", "which": "the defect's own Y", "neighbours_in_r²SCAN": "7 O at 2.16 to 2.99 Å and 1 N at 2.41 Å", "Bader_charge_in_r²SCAN_e": 2.23, "against": "the line of Y_Hf(-1) in the same crystal", "shift_eV": {"r²SCAN": 0.17, "HSE06": 0.18, "PBEsol": 0.16}, "agreement_between_methods": "The three methods agree on the sign. They span 0.02 eV, or 12% of their mean size.", "parts_in_r²SCAN_eV": {"initial_state": 0.24, "screening": -0.07}, "alignment_and_images_included_in_r²SCAN_eV": 0.12, "reference_sites_in_r²SCAN": [{"neighbours": "7 O at 2.16 to 2.35 Å", "Bader_charge_e": 2.24}]}, {"line": "Hf 4f", "atom": "Hf5", "which": "the Hf whose bonds the defect changes most, or one of several such, which is on or near a site of its own, 2.1 Å from the nearest part of the defect", "neighbours_in_r²SCAN": "6 O at 2.05 to 2.21 Å and 1 N at 2.14 Å", "Bader_charge_in_r²SCAN_e": 2.58, "against": "the line of Hf in the perfect crystal", "shift_eV": {"r²SCAN": -0.34, "HSE06": -0.36, "PBEsol": -0.31}, "agreement_between_methods": "The three methods agree on the sign. They span 0.05 eV, or 15% of their mean size.", "parts_in_r²SCAN_eV": {"initial_state": -0.3, "screening": -0.04}, "alignment_and_images_included_in_r²SCAN_eV": -0.06, "reference_sites_in_r²SCAN": [{"neighbours": "7 O at 2.04 to 2.25 Å", "Bader_charge_e": 2.66}]}], "structure_in_r²SCAN": {"shape": "One N lies 0.52 Å from a 3-fold site of O, with 1 O at 1.55 Å, 2 Hf at 2.13 to 2.14 Å, 1 Y at 2.41 Å and 1 Zr at 2.83 Å. One Y lies on a 7-fold site of Zr, with 7 O at 2.16 to 2.99 Å and 1 N at 2.41 Å. Those two atoms are 2.41 Å apart. Of the host's other atoms, these have drawn apart: Hf–O from 2.14 to 2.89 Å. The site of O that holds N is of kind 3 of 4, which has 2 Hf at 2.04 to 2.13 Å and 1 Zr at 2.17 Å in the perfect crystal.", "largest_force_eV_per_Å": 0.02, "triplet_above_the_closed_shell_at_this_structure_and_k_point_eV": 3.11, "nearest_and_most_shifted_atoms": {"columns": "atom, x, y and z (Å from the defect's middle), Bader charge (e), and initial-state shift (eV; Hf 4f, N 1s, O 1s, Y 3d and Zr 3d) from its own site in the perfect crystal, or for one of the defect's own atoms from its reference", "rows": ["N1 -0.510 -0.619 0.901 -1.00 +2.05", "Y2 0.510 0.620 -0.901 +2.23 +0.24", "O3 -2.016 -0.973 0.866 -0.94 +1.86", "Hf4 0.827 -2.120 1.614 +2.61 -0.19", "Hf5 -1.787 0.897 1.716 +2.58 -0.30", "O6 1.410 -1.149 -1.743 -1.33 -0.44", "O7 1.944 1.719 0.419 -1.35 -0.29", "O8 -1.289 -0.412 -1.834 -1.31 -0.37", "O9 -0.619 2.092 -2.242 -1.36 -0.30", "O10 -0.726 2.127 0.417 -1.35 -0.09", "O11 2.147 1.726 -2.238 -1.34 -0.17", "O12 -0.741 -3.163 0.314 -1.33 -0.10", "O13 -1.327 -0.235 3.557 -1.32 -0.14", "Zr14 -2.020 -2.068 -1.009 +2.65 -0.20", "O15 2.382 -0.925 0.840 -1.34 +0.22", "O16 -0.577 -3.019 2.884 -1.34 +0.04"]}, "references": {"N_O(-1)": "One N lies on a 4-fold site of O, with 2 Hf at 2.09 to 2.18 Å, 2 Zr at 2.10 to 2.17 Å and 4 O at 2.57 to 2.69 Å. The site of O that holds N is of kind 1 of 4, which has 2 Hf at 2.12 to 2.24 Å and 2 Zr at 2.15 to 2.26 Å in the perfect crystal.", "Y_Hf(-1)": "One Y lies on a 7-fold site of Hf, with 7 O at 2.16 to 2.35 Å."}, "primitive_cell_Å": ["0.0000 5.0511 0.0000", "-0.0077 0.0000 5.0781", "5.2654 0.0000 -0.0080"], "supercell_matrix": [[-2, 1, -1], [1, -2, -1], [-1, -2, 1]], "nearest_image_Å": 12.5}, "run_times": ["r²SCAN relaxation in VASP, with core levels and a triplet's single point, 3 runs (144 atoms): 928 to 1,362 s each on 16 vCPUs (AMD EPYC).", "r²SCAN relaxation of the perfect cell in VASP, with core levels (144 atoms): 748 s on 16 vCPUs (AMD EPYC).", "r²SCAN single point in VASP, and its Bader charges in critic2, 4 runs (144 atoms): 177 to 345 s each on 16 vCPUs (AMD EPYC, Intel Xeon).", "r²SCAN single points without a core hole and with each, in VASP, from a semilocal warm-up, 5 runs (144 atoms): 438 to 1,231 s each on 16 vCPUs (AMD EPYC).", "HSE06 single point without a core hole, in VASP, from a semilocal warm-up, 4 runs (144 atoms): 1,276 to 2,001 s each on 16 vCPUs (AMD EPYC, Intel Xeon).", "HSE06 single point with a core hole, in VASP, from a semilocal warm-up, 10 runs (144 atoms): 953 to 1,928 s each on 16 vCPUs (AMD EPYC, Intel Xeon).", "PBEsol single points without a core hole and with each, in VASP, from a semilocal warm-up, 5 runs (144 atoms): 208 to 571 s each on 16 vCPUs (AMD EPYC).", "PBEsol single point without a core hole, in VASP, from a semilocal warm-up (144 atoms): 122 s on 16 vCPUs (AMD EPYC)."]}